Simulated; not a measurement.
{"formula": "CsMn2Br6", "space_group": "C2/m", "property": "relaxed structure and formation energy", "method": {"name": "r²SCAN+U+rVV10 (U = 1.7 eV on Mn)", "program": "dft", "known_error": "On oxides and halides with a U in our tests, it missed measured formation enthalpies by 0.03 eV per atom and volumes by 2% on average. Its competing phases and elements may have used any of our builds. Put on one zero, their energies agreed within 0.13 meV per atom in nine of ten, but about one magnetic run in fifty ended in another state."}, "notes": ["A learned potential took the relaxation's first steps, and DFT finished it. No distortion of lower symmetry was looked for, except any that an order of spins or orbitals brings, so the crystal may be unstable against one.", "The hull is built from a list of measured and predicted phases of these elements, in the same method. Most of those were relaxed by a learned potential and then loosely by DFT, which in a few left the potential's cell as it was.", "The energies of the metals with a U, and of O₂, F₂ and Cl₂, each have a shift that is fitted to measured formation enthalpies.", "A label such as Br1 counts that element's sites, in the structure's order.", "The formation energy is relative to bcc Cs, Mn's fitted energy and solid Br₂.", "In our tests on five chlorides and bromides, the gap in r²SCAN with a U was up to 1.5 eV too narrow.", "r²SCAN+U+rVV10 can choose the wrong magnetic order, or give one to a crystal that really has none."], "caution": "Some of these results are doubtful; see the notes after them.", "values": {"formation_energy_eV_per_atom": -1.253, "energy_above_hull_meV_per_atom": 81, "band_gap_eV": 0.19, "gap_is_direct": false, "least_direct_gap_eV": 0.21, "density_g_per_cm3": 3.73, "volume_Å3_per_atom": 35.7, "magnetic_order": "ferromagnetic", "kind_of_order_is_decided_in_this_method": false, "net_moment_μB_per_formula_unit": 9.0, "dimensions_of_bonding": 3, "is_polar": false, "nearest_neighbours_Å": {"Mn–Br": 2.56, "Cs–Br": 3.55}, "neighbours": {"Cs": "6 Br (2 at 3.55 and 4 at 3.57 Å)", "Mn": "6 Br (2 at 2.56, 2 at 2.60 and 2 at 2.73 Å) [MnBr₆ octahedron, angles 83 to 101°]", "Br1": "2 Mn at 2.60 Å (97° apart) and 1 Cs at 3.55 Å", "Br2": "2 Mn at 2.56 and 2.73 Å (95° apart) and 1 Cs at 3.57 Å"}, "shortest_distances_of_other_pairs_Å": {"Mn–Mn": 3.9}, "lowest_mixture_of_other_formulas": [{"formula": "MnBr2", "space_group": "P-3m1", "share_of_atoms": 0.444, "formation_energy_eV_per_atom": -1.259, "structure_is_from": "the Materials Project"}, {"formula": "CsMnBr3", "space_group": "P6_3/mmc", "share_of_atoms": 0.37, "formation_energy_eV_per_atom": -1.643, "structure_is_from": "the Materials Project"}, {"formula": "CsBr4", "space_group": "P2_1/c", "share_of_atoms": 0.185, "formation_energy_eV_per_atom": -0.894, "structure_is_by_analogy": true}], "energy_above_that_mixture_meV_per_atom": 81}, "structure": {"cell": {"a": 6.977, "b": 11.296, "c": 8.163, "beta": 92.8}, "sites": [["Cs", "2a", 0, 0, 0], ["Mn", "4h", 0, 0.3273, 0.5], ["Br", "4i", 0.3668, 0, 0.3178], ["Br", "8j", 0.1875, 0.1834, 0.689]], "relaxed_in": "r²SCAN+U+rVV10 (U = 1.7 eV on Mn)", "before_relaxation": {"source": "a calculated one from the Alexandria database", "space_group": "P-31m", "cell": {"a": 6.871, "c": 8.167}, "sites": [["Cs", "1a", 0, 0, 0], ["Mn", "2d", "1/3", "2/3", 0.5], ["Br", "6k", 0.3831, 0, 0.3141]]}}, "notes_on_the_results": {"notes": ["The crystal's relaxation began in space group P-31m with 9 atoms in the primitive cell, and didn't keep that symmetry.", "Through its 6 Br, Mn shares edges with 3 Mn. That count leaves out Cs.", "No other structure of this formula was found to lie lower.", "The magnetic order is undecided, since an order that lay near or below parallel spins in rougher runs has no final run on this structure.", "Occupations of the d shells' natural orbitals, out of 1 for each spin, with U = 1.7 eV on Mn: Mn, majority 1.00 × 3, 0.99, 0.88 and minority 0.15, 0.11, 0.04, 0.03 × 2.", "The electrons with a U may settle in several states, and this is the lowest that a search found in this cell.", "The band gap is indirect, from a point near k = (0.11, 0.11, 0.07) to the zone-boundary point k = (0.5, 0.5, −0.5). Both edges of the gap belong to the majority spin. The least direct gap within one spin lies at the zone-boundary point k = (0.5, 0.5, −0.5). Here k is in the reciprocal axes of the conventional cell."]}, "run_times": {"relaxation_and_ground_state": ["The learned potential PET-OMat, first guess at the structure, which DFT may not use (9 atoms): 8 s on 4 vCPUs (AMD EPYC).", "r²SCAN+U+rVV10 single point, 15 runs (spin-polarised): from 15 s (9 atoms, 36 k-points) to 31 s (18 atoms, 9 k-points, light settings) on 4 vCPUs (Intel Xeon), summing to 5.7 min.", "r²SCAN+U+rVV10 single point, 10 runs (spin-polarised): from 9 s to 28 s (both of those: 18 atoms, 48 k-points, light settings) on 16 vCPUs, summing to 2.7 min.", "r²SCAN+U+rVV10 search for the lowest filling of the orbitals, 3 runs (spin-polarised, light settings): from 21 s (9 atoms, 12 k-points) to 53 s (18 atoms, 9 k-points) on 4 vCPUs (Intel Xeon), summing to 1.8 min.", "r²SCAN+U+rVV10 relaxation, 10 runs (spin-polarised): from 11 s (9 atoms, 384 k-points, 2 steps) to 61 s (18 atoms, 192 k-points, 2 steps) on 16 vCPUs, summing to 4.9 min.", "r²SCAN+U+rVV10 single point with band energies, 3 runs (9 atoms, 144 k-points, spin-polarised): from 15 s (bands at 68 k-points) to 34 s (bands at 138 k-points) on 16 vCPUs (Intel Xeon), summing to 67 s.", "Together these used 2.8 vCPU-hours."]}}